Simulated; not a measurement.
{"property": "capture of carriers at a defect's level", "host": "α-quartz SiO₂", "formula": "SiO2", "space_group": "P3_221", "defect": "a vacancy of O next to a vacancy of O", "symbol": "v_O–v_O", "level": "(+1/0)", "method": "Every value is calculated by DFT, and not measured, in our plane-wave PAW DFT code. Each is under its method's name: the screened hybrid HSE06; DD-r²SCAN, which is r²SCAN with a share of 1/ε∞ = 0.417 of unscreened exact exchange; the middle-range hybrid HISS; or plain r²SCAN, whose gap is too narrow. The cell has 144 sites, on r²SCAN's lattice, with one mean-value k-point and smooth cutoffs centred on 510 eV (HSE06 and HISS) and 540 eV (DD-r²SCAN and r²SCAN). Each charge's start came from a search of many sites, shapes and spins in r²SCAN and HSE06, on an earlier build. HSE06 relaxed those starts. To find two states that a downhill path joins, one charge's structure is then given the other charge and relaxed. Each method relaxed both states at those spins, and followed each along the line through the minima, with closed shells kept unpolarised. Lower electronic states were searched for at both minima's structures, and not at the other points. The points take a looser SCF tolerance than the default, which moved a test's energy by under 0.2 meV. Where the carrier leaves its orbital on the defect, the difference of the two curves is extended as a straight line. Levels have Kumagai and Oba's correction (Phys. Rev. B 89, 195205), and count from that method's own band edges. The ions beyond the cell are added, as a second vibration that a point charge displaces, to the relaxation energies, Huang–Rhys factors, light, barriers and cross-sections. Cross-sections follow Alkauskas, Yan and Van de Walle (Phys. Rev. B 90, 075202), on each method's anharmonic curves. All take HSE06's electron–phonon coupling with the bands within 26 meV of the edge, uncorrected for the cell's charge, and a point charge's Sommerfeld factor at HSE06's harmonic mean mass. That analysis is by our own code. There is no spin–orbit coupling, dispersion term, vibrational entropy or narrowing of the gap by vibrations.", "lab_check": {"result": "This kind missed most of the marks that were set before it was compared with measurements. Only its levels passed. The figures are HSE06's, mostly for Si, Ge and GaN, and no gate oxide or silicon nitride was checked.", "levels": "Passed in HSE06 and DD-r²SCAN, and missed in the other two. 55 of 57 were found, and missed by 0.13 eV on average (10% of the gap), and by up to 0.67. DD-r²SCAN's missed by 0.13, HISS's by 0.18 and r²SCAN's by 0.28. Differences within a host missed by 0.14 eV, which is 90% of their mean size, though those over 0.2 eV had the right sign in 93% of pairs. The only three in oxides (Ga₂O₃ and ZnO) were all about 0.4 eV too shallow (34 to 71% of their depth). HSE06's gaps of GaN and AlN are 8% too narrow, and the other hybrids' 5 to 16% too wide. Oxides' gaps may be further off.", "relaxation_energies": "Missed. 20 were too large by 0.17 eV on average (53% of the measured mean), as an offset and not a factor, and the other hybrids' were larger still. In GaN about 0.07 eV of that comes from how the measured ones are defined. Changes within a host were good to 28%, and those over 0.1 eV had the right sign in 96% of pairs. Ten phonon energies were 37% too low, largely as they leave out the ions beyond the cell.", "light": "Missed. All 16 energies were too low, by 0.45 eV on average (17%; DD-r²SCAN's missed by 12% and HISS's by 11%) and by up to 1.3 in ZnO, though changes over 0.2 eV within a host all had the right sign. Ten widths in GaN were within 11% on average, but their order was unreliable.", "cross_sections": "Missed badly. 30 of 44 got a value. The 16 that release under three times their relaxation energy were off by a median factor of 10, and by up to 10⁵. The other 14 were off by a median factor of about 6,000, and by up to 10¹⁰ or more, nearly all too low, as were all 7 at attractive centres.", "barriers": "Missed. The cross-sections' own had a value for only 11, which missed by 0.02 eV on average, or as much as their size. Of the 16 classical barriers on the curves, 8 were under 0.1 eV, and the rest were 0.12 to 2.3 eV. So a high barrier or a small cross-section here doesn't show that the real capture is slow."}, "known_error": "A random sample, of 69 levels of 25 defects, was repeated in HSE06 in a cell about twice as large, at one k-point. In gaps over 2 eV the levels moved by 0.3% of the gap on average, the relaxation energies by 1.5% of their mean and the barriers by 5% of theirs. In narrower gaps those were 1.3%, 7% and 27%, the last mostly in a few cases. Cross-sections typically moved under twofold, but at worst by over 10⁵ (in Ge). By the later, fuller set of those repeats, about one in nine distances between the minima, and one in seven Huang–Rhys factors, moved by 10% or more. Searching 26 crossings in all coordinates changed their barriers by about 20% of their mean, and lowered 5 by over 0.1 eV. In a small cell, VASP's HSE06 repeated 172 sums of the two relaxation energies to 0.3% of their mean in the wider gaps, and to 0.5% in the narrower. In one more it ended in another electronic state, and was 55% higher. A barrier that rests on an extended curve is rough. Searching 61 defects again, with three times the random moves, found a lower state at 7 of their 183 stable charges (4%).", "definitions": "Q is the mass-weighted distance along the straight line from the higher charge's minimum (x = 0) to the lower's (x = 1). A charge's relaxation energy is its energy at the other's structure above its own minimum. Its phonon energy is from the cell's curvature along Q about that minimum, and its Huang–Rhys factor counts the phonons in its relaxation. A barrier on the curves is the least classical energy at which the two states meet, with the carrier at its band's edge. Tunnelling or a crossing off the line can make a real activation energy far lower, and a repulsive centre's field adds to it. Marcus's is (released − λ)²/4λ, for the mean relaxation energy λ, where the two are within twofold. A capture is inverted if it releases more than the final charge's relaxation energy. Light's energies are vertical ones, between the level and that band's edge. They're given where they lie in the gap and both charges keep the carrier on the defect, and don't show that it glows. A width is at half height, for a Gaussian. It takes one vibration along the line for all those in the cell, and so is narrower than they would give wherever soft and stiff ones both take part. A cross-section is for direct capture by many phonons alone, into one final structure, and is the coefficient over √(3kT/m), with the density-of-states mass. It leaves out capture through excited or hydrogen-like states, other vibrations, Auger capture and light, so a real one can be far larger. The carrier is taken to be in its band, though many oxides trap holes by themselves. A host's atom between the sites, with an empty site beside it, has sometimes just swung aside by about 1 Å, with its bonds whole. A small v is a vacancy.", "notes_with_values_in_HSE06_unless_they_name_another_method": ["Some of these results are doubtful; see the notes after them."], "band_gap_eV": {"HSE06": 7.82, "DD-r²SCAN": 10.58, "HISS": 8.97, "r²SCAN": 6.61}, "level_above_valence_band_eV": {"HSE06": 5.19, "DD-r²SCAN": 7.14, "HISS": 6.07, "r²SCAN": 4.37}, "distance_between_the_minima_u½Å": {"HSE06": 2.34, "DD-r²SCAN": 2.29, "HISS": 2.31, "r²SCAN": 2.33}, "longest_move_of_an_atom_Å": {"HSE06": 0.36, "DD-r²SCAN": 0.35, "HISS": 0.36, "r²SCAN": 0.36}, "part_of_each_relaxation_energy_from_ions_beyond_the_cell_eV": 0.33, "states": [{"charge": 1, "net_spin_μB": 1, "structure_in_HSE06": "One Si lies between the sites, with 4 O at 1.58 to 1.81 Å. A 2-fold site of O is empty, 3.02 Å from the Si. A 2-fold site of O is empty, 5.59 Å from the Si. A 4-fold site of Si is empty, 1.40 Å from the Si. Of the host's other atoms, these have drawn together: Si–Si from 3.06 to 2.41 Å.", "relaxation_energy_eV": {"HSE06": 1.31, "DD-r²SCAN": 1.35, "HISS": 1.35, "r²SCAN": 1.27}, "phonon_energy_meV": {"HSE06": 37, "DD-r²SCAN": 38, "HISS": 38, "r²SCAN": 36}, "Huang_Rhys_factor": {"HSE06": 29.0, "DD-r²SCAN": 29.0, "HISS": 30.0, "r²SCAN": 29.0}}, {"charge": 0, "net_spin_μB": 0, "structure_in_HSE06": "One Si lies between the sites, with 4 O at 1.58 to 1.83 Å. A 2-fold site of O is empty, 3.00 Å from the Si. A 2-fold site of O is empty, 5.57 Å from the Si. A 4-fold site of Si is empty, 1.39 Å from the Si. Of the host's other atoms, these have drawn together: Si–Si from 3.06 to 2.53 Å.", "relaxation_energy_eV": {"HSE06": 1.33, "DD-r²SCAN": 1.37, "HISS": 1.37, "r²SCAN": 1.26}, "phonon_energy_meV": {"HSE06": 42, "DD-r²SCAN": 43, "HISS": 43, "r²SCAN": 41}, "Huang_Rhys_factor": {"HSE06": 27.0, "DD-r²SCAN": 27.0, "HISS": 27.0, "r²SCAN": 26.0}}], "electron_capture": {"reaction": "v_O–v_O(+1) + e⁻ → v_O–v_O(0)", "centre": "attractive", "energy_released_eV": {"HSE06": 2.63, "DD-r²SCAN": 3.44, "HISS": 2.91, "r²SCAN": 2.24}, "Marcus's_barrier_eV": {"HSE06": 0.33, "DD-r²SCAN": 0.79, "HISS": 0.44, "r²SCAN": 0.19}, "emitted_light_eV": {"HSE06": 1.3, "DD-r²SCAN": 2.07, "HISS": 1.54, "r²SCAN": 0.98}, "its_width_at_0_K_eV": {"HSE06": 0.64, "DD-r²SCAN": 0.66, "HISS": 0.66, "r²SCAN": 0.62}, "absorbed_light_that_frees_the_carrier_eV": {"HSE06": 3.94, "DD-r²SCAN": 4.79, "HISS": 4.26, "r²SCAN": 3.51}, "doubts_on_the_cross_section": "With the coupling at v_O–v_O(+1) instead, HSE06 gives 2e-17 cm². An attractive centre often captures much faster through its hydrogen-like states.", "direct_multiphonon_cross_section_at_300_K_cm²": {"HSE06": 2.6e-19, "DD-r²SCAN": 5.7e-23, "HISS": 3.1e-20, "r²SCAN": 3.3e-18}, "its_range_among_the_hybrids_in_decades": 3.7, "in_HSE06": {"coupling_eV_per_u½Å": 0.0012, "coupling_taken_at": "v_O–v_O(0)", "Sommerfeld_factor_at_300_K": 25.0, "coefficient_at_300_K_cm³_per_s": 4.3e-12, "cross_section_cm²": {"150 K": 2.2e-19, "450 K": 4.4e-19}, "its_activation_energy_near_300_K_eV": 0.02}}, "hole_capture": {"reaction": "v_O–v_O(0) + h⁺ → v_O–v_O(+1)", "centre": "neutral", "energy_released_eV": {"HSE06": 5.19, "DD-r²SCAN": 7.14, "HISS": 6.07, "r²SCAN": 4.37}, "barrier_rests_on_an_extended_curve_in": "HSE06", "barrier_on_the_curves_eV": {"HSE06": "over 2.5", "DD-r²SCAN": "over 2.5", "HISS": "over 2.5"}, "Marcus's_barrier_eV": {"HSE06": "over 2.5", "DD-r²SCAN": "over 2.5", "HISS": "over 2.5", "r²SCAN": 1.9}, "emitted_light_eV": {"HSE06": 3.88, "DD-r²SCAN": 5.79, "HISS": 4.71, "r²SCAN": 3.1}, "its_width_at_0_K_eV": {"HSE06": 0.66, "DD-r²SCAN": 0.68, "HISS": 0.67, "r²SCAN": 0.65}, "absorbed_light_that_frees_the_carrier_eV": {"HSE06": 6.52, "DD-r²SCAN": 8.52, "HISS": 7.44, "r²SCAN": 5.63}, "doubts_on_the_cross_section": "In HSE06 the capture releases over three times its relaxation energy, where one vibration gives far too little, and other routes usually take over.", "direct_multiphonon_cross_section_at_300_K_cm²": {"HSE06": "under 1e-24", "DD-r²SCAN": "under 1e-24", "HISS": "under 1e-24", "r²SCAN": "under 1e-24"}, "in_HSE06": {"coupling_eV_per_u½Å": 0.017, "coupling_taken_at": "v_O–v_O(+1)", "Sommerfeld_factor_at_300_K": 1.0}}, "agreement_between_methods": {"the_level_lies": {"in the gap's upper half": "HSE06, DD-r²SCAN, HISS and r²SCAN"}, "the_lower_barrier_on_the_curves_is": {"the electron's": "HSE06, DD-r²SCAN, HISS and r²SCAN"}, "the_electron's_capture_is": {"inverted": "HSE06, DD-r²SCAN, HISS and r²SCAN"}, "the_hole's_capture_is": {"inverted": "HSE06, DD-r²SCAN, HISS and r²SCAN"}, "range_of_λ_among_the_hybrids_as_percent_of_its_mean": 3}, "atoms_in_HSE06": {"orbital_that_takes_the_carrier": "By Löwdin's projections at x = 0.5 and one k-point, which can make like atoms differ, it has 69% on Si2 (mostly p), 11% on Si3 (mostly s) and 5% on O8 (mostly p), and 1% on the half of the atoms that is furthest from the defect.", "bonds_and_near_distances_that_change_most_Å_from_+1_to_0": ["Si1–Si2 4.849 → 4.496", "Si3–Si2 2.411 → 2.531", "O8–Si2 1.635 → 1.735", "O5–Si2 1.642 → 1.723", "O6–Si3 1.619 → 1.664", "O9–Si3 1.634 → 1.677", "O7–Si3 1.622 → 1.664"], "shortest_distances_between_a_vacancy's_neighbours_Å": ["Si–Si 2.41 → 2.53 (3.06 in the perfect crystal)", "Si–Si 4.85 → 4.50 (3.06 in the perfect crystal)"], "columns": "atom | place at x = 0, in Å from the defect's middle | move to x = 1, in Å | moments at x = 0 and 1, in μB | Bader charges likewise", "nearest_atoms": ["Si1 | -1.59 1.06 -1.60 | 0.02 -0.01 0.01 | 0.01 0.00 | 3.33 3.33", "Si2 | 1.07 -1.60 1.45 | -0.13 0.30 -0.16 | 0.63 0.00 | 1.74 1.44", "Si3 | 2.96 -2.01 2.89 | -0.09 0.04 -0.10 | 0.11 0.00 | 2.50 2.06", "O1 | -1.99 -0.46 -1.71 | -0.01 0.00 -0.01 | 0.00 0.00 | -1.67 -1.67", "O2 | -1.97 1.69 -0.20 | 0.00 0.01 -0.01 | 0.00 0.00 | -1.67 -1.68", "O3 | -0.07 1.27 -2.02 | 0.00 0.00 -0.03 | 0.00 0.00 | -1.67 -1.67", "O4 | -2.52 2.04 -2.82 | 0.00 0.00 0.00 | 0.00 0.00 | -1.70 -1.70", "O5 | 1.01 -2.54 0.10 | -0.05 0.01 -0.03 | 0.06 0.00 | -1.68 -1.69", "O6 | 4.37 -2.21 2.11 | 0.03 0.01 0.05 | 0.01 0.00 | -1.68 -1.68", "O7 | 3.15 -0.78 3.92 | -0.01 -0.02 0.00 | 0.00 0.00 | -1.68 -1.68", "O8 | -0.24 -1.98 2.34 | 0.03 -0.06 0.00 | 0.07 0.00 | -1.68 -1.69", "O9 | 2.71 -3.35 3.79 | -0.03 0.02 -0.03 | 0.03 0.00 | -1.67 -1.68"]}, "curves_in_HSE06": {"columns": "x | Q in u½Å | the cell's energy in eV above its own minimum, of v_O–v_O(+1) | of v_O–v_O(0). Brackets mark a point that the curve leaves out, as one charge's electrons are changing their state there or before it, and a dash one that wasn't obtained.", "points": ["-1.93 | -4.51 | 2.511 | (5.070)", "-1.34 | -3.15 | 1.366 | (3.802)", "-0.85 | -1.98 | 0.579 | 2.734", "-0.39 | -0.91 | 0.128 | 1.757", "0.00 | 0.00 | 0.000 | 0.998", "0.25 | 0.59 | 0.057 | 0.587", "0.50 | 1.17 | 0.235 | 0.271", "0.75 | 1.76 | 0.541 | 0.069", "1.00 | 2.34 | 0.978 | 0.000", "1.36 | 3.18 | 1.823 | 0.147", "1.72 | 4.03 | 2.931 | 0.598", "2.10 | 4.93 | 4.317 | 1.388", "2.53 | 5.91 | (6.025) | 2.576"]}, "host_crystal": {"primitive_cell_Å": ["4.9192 0.0000 0.0000", "-2.4596 4.2602 0.0000", "0.0000 0.0000 5.4160"], "supercell_matrix": [[-2, 1, 0], [-2, -3, 0], [2, 1, 2]], "nearest_image_Å": 13, "means_over_directions_in_r²SCAN": {"optical_permittivity": 2.4, "static_permittivity": 4.5, "mean_longitudinal_optical_phonon_meV": 124}, "masses_of_one_band_and_valley_in_HSE06": {"electron": {"density_of_states": 0.49, "harmonic_mean": 0.49}, "hole": {"density_of_states": 4.2, "harmonic_mean": 3.0}}}, "notes_on_the_results": {"notes_with_values_in_HSE06_unless_they_name_another_method": ["v_O–v_O(+1) is never the lowest charge (a negative U), by at least 0.74 eV: +2 and 0 are equal at 2.84 eV from the valence band's edge.", "This v_O–v_O(0) lies 3.09 eV above the lowest that was found at that charge, and so is metastable. The level between the two charges' lowest states is at 2.10 eV from the valence band's edge.", "A level that involves a strongly relaxed state can depend on the cell. "]}, "run_times": ["HSE06 relaxation and search for lower electronic states in our DFT code, 4 runs (142 atoms): 16 to 27 s each on one H100.", "HSE06 in our DFT code: both charges' relaxations, the points of both curves, and the searches for lower electronic states (142 atoms): 145 s on one H100.", "HSE06 relaxation of the perfect supercell, and band edges in the primitive cell, in our DFT code (144 atoms): 15 s on one H200.", "HSE06 electron–phonon couplings with the band edges in our DFT code (142 atoms): 103 s on one H100.", "DD-r²SCAN in our DFT code: both charges' relaxations, the points of both curves, and the searches for lower electronic states (142 atoms): 179 s on one H100.", "DD-r²SCAN relaxation of the perfect supercell, and band edges in the primitive cell, in our DFT code (144 atoms): 14 s on one H200.", "HISS in our DFT code: both charges' relaxations, the points of both curves, and the searches for lower electronic states (142 atoms): 152 s on one H100.", "HISS relaxation of the perfect supercell, and band edges in the primitive cell, in our DFT code (144 atoms): 24 s on one H200.", "r²SCAN in our DFT code: both charges' relaxations, the points of both curves, and the searches for lower electronic states (142 atoms): 578 s on 32 vCPUs (AMD EPYC 9755).", "r²SCAN relaxation of the perfect supercell, and band edges in the primitive cell, in our DFT code (144 atoms): 10 s on 32 vCPUs (AMD EPYC)."]}